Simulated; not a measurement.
{"formula": "C20H16N4O4", "space_group": "P-1", "property": "electric field gradients and quadrupole couplings", "method": {"name": "r²SCAN+rVV10", "program": "dft", "known_error": "In our tests on 74 crystals, 83 quadrupole couplings of various elements lay typically 10% from the measured ones, and within 25% four times in five, though small ones can be far off."}, "notes": ["The gradients are for atoms at rest. Vzz is the tensor's principal value of largest size. A coupling is the size of eQVzz/h, for the isotope's tabulated quadrupole moment Q (Stone, IAEA, INDC(NDS)-0833, 2021). A site's number counts its element's sites in the structure's order.", "Our tests had no ²H, and no ¹⁴N in a molecule. Where water or a CH₃, NH₃ or NH₄ group turns, a measured coupling is an average, and can be far smaller."], "caution": "Some of these results are doubtful; see the notes after them.", "structure": {"cell": {"a": 3.72, "b": 8.952, "c": 12.06, "alpha": 87.01, "beta": 81.76, "gamma": 79.51}, "sites": [["C", "2i", 0.0189, 0.4177, 0.4031], ["C", "2i", 0.0796, 0.6457, 0.4912], ["C", "2i", 0.0964, 0.565, 0.395], ["C", "2i", 0.1753, 0.1966, 0.2827], ["C", "2i", 0.2763, 0.9985, 0.1521], ["C", "2i", 0.3776, 0.0964, 0.355], ["C", "2i", 0.3738, 0.6126, 0.9928], ["C", "2i", 0.4199, 0.478, 0.9244], ["C", "2i", 0.4775, 0.0501, 0.6769], ["C", "2i", 0.4719, 0.8972, 0.2201], ["H", "2i", 0.0164, 0.7912, 0.8773], ["H", "2i", 0.0904, 0.5886, 0.7608], ["H", "2i", 0.1544, 0.7577, 0.4839], ["H", "2i", 0.1814, 0.6128, 0.313], ["H", "2i", 0.2221, 0.9677, 0.0713], ["H", "2i", 0.3143, 0.1256, 0.6224], ["H", "2i", 0.4183, 0.2181, 0.8062], ["H", "2i", 0.4257, 0.1384, 0.433], ["O", "2i", 0.2188, 0.7481, 0.9818], ["O", "2i", 0.3204, 0.4545, 0.833], ["N", "2i", 0.0247, 0.3422, 0.3031], ["N", "2i", 0.1353, 0.1419, 0.1831]], "relaxed_in": "r²SCAN+rVV10", "starting_structure": "a measured one from the Crystallography Open Database"}, "values": {"sites": {"C1": {"Vzz_1e21_V_per_m2": -2.75, "asymmetry": 0.13}, "C2": {"Vzz_1e21_V_per_m2": 2.28, "asymmetry": 0.3}, "C3": {"Vzz_1e21_V_per_m2": 2.77, "asymmetry": 0.18}, "C4": {"Vzz_1e21_V_per_m2": -2.3, "asymmetry": 0.74}, "C5": {"Vzz_1e21_V_per_m2": -3.63, "asymmetry": 0.81}, "C6": {"Vzz_1e21_V_per_m2": 1.6, "asymmetry": 0.72}, "C7": {"Vzz_1e21_V_per_m2": 3.46, "asymmetry": 0.54}, "C8": {"Vzz_1e21_V_per_m2": 3.43, "asymmetry": 0.49}, "C9": {"Vzz_1e21_V_per_m2": 3.96, "asymmetry": 0.11}, "C10": {"Vzz_1e21_V_per_m2": 2.6, "asymmetry": 0.42}, "H1": {"Vzz_1e21_V_per_m2": 1.58, "asymmetry": 0.26, "isotope": "2H", "quadrupole_coupling_size_MHz": 0.109, "highest_NQR_line_MHz": 0.089}, "H2": {"Vzz_1e21_V_per_m2": 2.05, "asymmetry": 0.31, "isotope": "2H", "quadrupole_coupling_size_MHz": 0.141, "highest_NQR_line_MHz": 0.117}, "H3": {"Vzz_1e21_V_per_m2": 2.91, "asymmetry": 0.06, "isotope": "2H", "quadrupole_coupling_size_MHz": 0.201, "highest_NQR_line_MHz": 0.154}, "H4": {"Vzz_1e21_V_per_m2": 2.77, "asymmetry": 0.08, "isotope": "2H", "quadrupole_coupling_size_MHz": 0.192, "highest_NQR_line_MHz": 0.148}, "H5": {"Vzz_1e21_V_per_m2": 2.76, "asymmetry": 0.05, "isotope": "2H", "quadrupole_coupling_size_MHz": 0.19, "highest_NQR_line_MHz": 0.145}, "H6": {"Vzz_1e21_V_per_m2": 2.85, "asymmetry": 0.04, "isotope": "2H", "quadrupole_coupling_size_MHz": 0.197, "highest_NQR_line_MHz": 0.15}, "H7": {"Vzz_1e21_V_per_m2": 2.61, "asymmetry": 0.08, "isotope": "2H", "quadrupole_coupling_size_MHz": 0.18, "highest_NQR_line_MHz": 0.139}, "H8": {"Vzz_1e21_V_per_m2": 2.95, "asymmetry": 0.08, "isotope": "2H", "quadrupole_coupling_size_MHz": 0.204, "highest_NQR_line_MHz": 0.157}, "O1": {"Vzz_1e21_V_per_m2": -11.4, "asymmetry": 0.76, "isotope": "17O", "quadrupole_coupling_size_MHz": 7.05, "highest_NQR_line_MHz": 1.94}, "O2": {"Vzz_1e21_V_per_m2": -11.8, "asymmetry": 0.68, "isotope": "17O", "quadrupole_coupling_size_MHz": 7.3, "highest_NQR_line_MHz": 2.03}, "N1": {"Vzz_1e21_V_per_m2": -7.37, "asymmetry": 0.65, "Vzz_axis": "at 87° to the line to its nearest atom, an H", "isotope": "14N", "quadrupole_coupling_size_MHz": 3.64, "highest_NQR_line_MHz": 3.32}, "N2": {"Vzz_1e21_V_per_m2": 3.76, "asymmetry": 0.3, "Vzz_axis": "at 79° to the line to its nearest atom, an H", "isotope": "14N", "quadrupole_coupling_size_MHz": 1.86, "highest_NQR_line_MHz": 1.53}}}, "ground_state": {"method": "r²SCAN+rVV10", "program": "dft", "energy_above_hull_meV_per_atom": 234, "magnetic_order": "none"}, "notes_on_the_results": {"notes": ["By Löwdin's projections, N1's p orbital along the axis of Vzz holds 1.59 electrons, and the two across it 1.24 each on average; N2's p orbital along the axis of Vzz holds 1.17 electrons, and the two across it 1.39 each on average. These counts move charge from anions to cations, so they compare only between sites with like neighbours, and to about 0.03 electron. In our tests such counts followed large changes of a gradient, but not always those of about 10%.", "Where the asymmetry is near 1, Vzz's sign and axis say little.", "The remaining notes are on the crystal's structure and ground state.", "In our tests on crystals of molecules, so narrow a gap in r²SCAN+rVV10 was typically 25 to 40% narrower than HSE06's, which may itself be too narrow."]}, "run_times": {"this_property": ["r²SCAN+rVV10 single point with electric field gradients (44 atoms, 108 k-points): 18 s on 16 vCPUs (Intel Xeon).", "r²SCAN+rVV10 single point (44 atoms, 108 k-points): 45 s on 16 vCPUs (AMD EPYC).", "Together these used 17 vCPU-minutes."]}}